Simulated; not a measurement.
{"material": "amorphous Zr₆₇Sc₂₁Hf₁₂ oxynitride with 49% N", "nominal_atomic_percent": {"Hf": 4.76, "N": 29.57, "O": 30.78, "Sc": 8.33, "Zr": 26.57}, "how_its_cells_were_made": "The learned potential PET-MAD-S 1.6 cooled 6 melts of about 99 atoms (starting temperature 3900 to 4400 K) at 87 to 290 K/ps, with its pressure corrected to DFT's, to 45% of their starting temperature, and then to 300 K in a few ps. VASP, in r²SCAN+rVV10 without spin, then relaxed each glass's atoms and volume at 0 K. Springs kept the hot anions from pairing. So fast a quench leaves more disorder than a real glass has, and the composition may really crystallise or unmix.", "cells": 6, "density": {"method": "The volume that VASP's r²SCAN+rVV10 gave after the learned potential's quench.", "known_error": "It was 4% from the measured density (root mean square) in 45 oxide glasses and dense films.", "g_per_cm3": 5.75}, "thermal_conductivity": {"method": "Calculated by the harmonic theory of Allen and Feldman, in r²SCAN+rVV10 without spin, by our plane-wave PAW DFT code. That relaxed each cell's atoms again at its volume, to 0.003 eV/Å, and found its force constants by perturbation theory, at 500 eV and Γ. They were interpolated to 4×4×4 wavevectors, with the long-ranged forces of the Born charges. A mode's diffusivity sums its couplings to the others by the heat flux, and we gave that sum's delta function a Gaussian's standard deviation of 1.1 to 1.2 meV, which is four spacings of the lower half of the modes. The modes have Bose–Einstein statistics, and the structure is frozen at every temperature. Anharmonicity, the long free paths of sound waves, any electrons' heat and a film's interfaces are left out.", "known_error": "It usually reads low, and it failed its check on films. For about 55 bulk oxide glasses at room temperature, it gave a median 0.8 of the measured value, and 0.65 to 1.1 for eight in ten. About a quarter of those were measured as diffusivities, which we multiplied by our own heat capacities. For 19 oxide and nitride films the median was 0.8 too, but that range was 0.5 to 1.6, and it predicted the changes between one laboratory's films no better than assuming none. In–Zn and In–Ga–Zn oxides read 0.45 to 0.75, and no oxide of Hf or Zr could be checked. Other temperatures are nearly unchecked, and the cold values can be much lower still, as Si₃N₄'s was at 100 K.", "numerical_tests": "In tests on three to fourteen oxide cells each, other k-points, a higher cutoff or HSE06 moved the value at 300 K by under 2%. Twice the atoms moved Al₂O₃'s by 2%, and SiO₂'s by −1 ± 8%. VASP's force constants, with our own sum, agreed within 3% in two cells.", "cautions": ["Some of these results are doubtful; see the notes after them."], "at_300_k_w_per_m_k": 0.958, "its_standard_error_over_the_cells": 0.01, "by_cell_at_300_k_w_per_m_k": {"1": 0.989, "2": 0.949, "3": 0.975, "4": 0.986, "5": 0.915, "6": 0.933}, "thermal_diffusivity_at_300_k_mm2_per_s": 0.401, "by_temperature_w_per_m_k": {"100 K": 0.468, "150 K": 0.659, "200 K": 0.796, "250 K": 0.891, "300 K": 0.958, "400 K": 1.04, "500 K": 1.08, "600 K": 1.11}, "notes_on_the_results": {"cautions": ["In cell 3, some interpolated modes away from Γ are imaginary, and are left out."]}}, "minimum_thermal_conductivity": {"method": "Cahill and Pohl's formula, for comparison, with the speeds of sound from Voigt's averages of VASP's r²SCAN+rVV10 elastic constants. For those a learned potential proposed how the ions follow a strain.", "known_error": "For about 75 oxides and nitrides, the value at 300 K was a median 1.0 times the measured one, and 0.7 to 1.6 for eight in ten. Such cells' Young's moduli average about a fifth under the measured ones, so the speeds are probably a tenth low.", "longitudinal_and_transverse_speeds_km_per_s": [6.08, 3.14], "at_300_k_w_per_m_k": 1.1, "at_high_temperature_w_per_m_k": 1.2}, "thermodynamics": {"method": "Our harmonic sums over the same r²SCAN+rVV10 modes of our DFT code, at constant volume.", "known_error": "They weren't checked against measurements. They leave out anharmonicity, expansion, the glass transition and the configurational entropy.", "heat_capacity_j_per_g_k": {"100 K": 0.16, "150 K": 0.252, "200 K": 0.324, "250 K": 0.377, "300 K": 0.415, "400 K": 0.463, "500 K": 0.49, "600 K": 0.507}, "vibrational_entropy_at_300_k_j_per_k_and_mole_of_atoms": 18.9, "zero_point_energy_mev_per_atom": 68.5}, "vibrations": {"method": "Our sums over the same harmonic r²SCAN+rVV10 modes and Allen–Feldman diffusivities of our DFT code, with the cells pooled. A participation ratio is 1 where all atoms share a mode's energy equally.", "known_error": "They weren't checked against measurements. In four cells of various glasses, VASP's wavenumbers agreed within about 5 cm⁻¹ (root mean square). So small a cell describes the lowest band poorly, and overstates a localised mode's participation ratio.", "columns": ["per cent of the modes", "their mean diffusivity in mm²/s", "per cent of the conductivity at 300 K", "their mean participation ratio at Γ", "per cent of the infrared intensity at Γ, by the Born charges of every cell"], "by_wavenumber_per_cm": {"0 to 50": [1.0, 1.448, 4.9, 0.16, 0.2], "50 to 100": [5.5, 0.667, 12.0, 0.25, 0.8], "100 to 150": [8.9, 0.508, 14.5, 0.29, 1.5], "150 to 200": [9.6, 0.462, 13.7, 0.33, 2.9], "200 to 250": [8.6, 0.417, 10.7, 0.37, 5.2], "250 to 300": [8.5, 0.364, 8.8, 0.4, 10.8], "300 to 350": [8.1, 0.326, 7.2, 0.4, 12.6], "350 to 400": [7.9, 0.316, 6.3, 0.39, 14.0], "400 to 450": [7.6, 0.317, 5.7, 0.35, 14.6], "450 to 500": [7.5, 0.306, 5.0, 0.34, 15.2], "500 to 550": [7.2, 0.282, 4.1, 0.31, 9.8], "550 to 600": [5.1, 0.257, 2.4, 0.29, 5.0], "600 to 650": [3.5, 0.24, 1.4, 0.27, 2.3], "650 to 700": [3.8, 0.288, 1.6, 0.27, 1.7], "700 to 750": [3.7, 0.255, 1.2, 0.22, 1.3], "750 to 800": [2.4, 0.166, 0.5, 0.12, 1.3], "800 to 850": [0.9, 0.093, 0.1, 0.06, 0.7], "850 to 900": [0.2, 0.031, 0.0, 0.03, 0.1]}}, "dielectric_response": {"method": "Perturbation theory in r²SCAN+rVV10 by our DFT code, on a shifted 2×2×2 mesh, with the ions' part from the harmonic modes at Γ. One soft mode can dominate that part in a cell, so these are medians over every cell.", "known_error": "These weren't themselves checked against measurements. In 356 oxide cells both constants were a median 2% above those of a method in VASP, whose static constant erred by about 25% against measured oxides. That one was 1.6 to 1.8 times too high for five of nine films with much La or Zr, and only 0.4 to 0.6 of the four highest measured constants, those of Nb₂O₅, SrTa₂O₆, LaLuO₃ and a bismuth borate.", "electronic_dielectric_constant": 6.25, "static_dielectric_constant": 31.2, "mean_born_charges_e": {"Hf": 4.92, "N": -3.43, "O": -2.77, "Sc": 3.8, "Zr": 4.97}}, "notes_on_the_results": {"remarks": ["2 of the 6 melts showed Bragg peaks at first, and ended amorphous only when cooled again, faster."]}, "run_times": ["r²SCAN+rVV10 relaxation, perturbation theory with a field and Allen–Feldman sums in our DFT code, 6 runs (96 to 101 atoms): 540 to 788 s each on 16 vCPUs (AMD EPYC)."]}